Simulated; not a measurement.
{"fragment": "CH3NH", "formula": "CH4N", "face": "RuAl(100)", "about": "Part of a network of reactions for the thermal atomic layer deposition of RuAl on itself. The slab was cut from the crystal at rev-vdW-DF2's lattice (a = 2.993 Å), and is 8.8 Å thick, with its lowest 57% of atoms held and Al outermost. In rev-vdW-DF2 it had the lowest surface energy of 8 endings of 5 low-index faces that aren't polar, each in its smallest cell, at chemical potentials midway between those of the film's equilibria with its two neighbouring solids. In rev-vdW-DF2's tests of this slab with Cl, CO and an adatom, a finer k-mesh than the energies' moved an energy of adsorption by up to 0.02 eV (0.9%), a wider cell (where the site was the same) by 0.02 eV (0.9%), and more held layers by 0.02 eV (1.2%), where the percentages are of those energies' mean size.", "method": "Plane-wave PAW DFT. rev-vdW-DF2 made the structures and vibrations, from starts that learned potentials proposed, and r²SCAN+rVV10, optB88-vdW and RPBE are single points on those structures. optB88-vdW is close kin to rev-vdW-DF2, so their agreement shows little, and RPBE has no dispersion, so it binds large fragments too weakly. A star marks what is adsorbed. Each fragment is alone in its cell on a clean face, where a film that grows is crowded and rough. Energies are electronic, with no zero-point energy unless they say so. The slab is Al48Ru36, with its lowest 48 atoms held, in a cell of 1.07 nm² by 25 Å, with a dipole correction. Its k-mesh is 2×2 shifted for structures and 3×3 for energies, which are extrapolated from a Gaussian smearing of 0.2 eV. Each energy had a search for lower electronic states. rev-vdW-DF2's also tested for a magnet, and the other methods have spin only where it found one. Free molecules and solids were relaxed in rev-vdW-DF2 too, in cells and meshes of their own, and each method has one cutoff for them and the slab. Atoms count as bonded within 1.22 times the sum of their covalent radii plus 0.1 Å, and hollows of different stacking aren't told apart. Wavenumbers are with the slab held still, so by the reduced mass the stretch of a bond to one of its atoms is too low, by up to about half where that atom is much the lighter.", "search": "The learned potential PET-MAD relaxed 40 starts, which were made by docking it at random sites. It then tried 16 changes to the lowest. Another learned potential relaxed 96 more starts. DFT relaxed 2 of the proposed structures.", "known_errors": ["Against 9 binding energies of H, O and small molecules on Ru, Rh and Ir, derived from measurements, the mean absolute error was 0.33 eV (29% of the mean size) in rev-vdW-DF2, 0.49 (43%) in r²SCAN+rVV10, 0.33 (29%) in optB88-vdW and 0.29 (25%) in RPBE. In rev-vdW-DF2, all of them were too strong. RPBE's error is mostly that of NH₃ and two alkanes, which it binds too weakly or not at all. In rev-vdW-DF2, 7 differences between them of over 0.2 eV (0.61 on average) were 25% off, and 100% had the right sign. So rev-vdW-DF2 missed our pass mark (0.2 eV and 25%, with differences under 50% off and 85% right in sign). Trends between faces are barely tested. No measured case had a halogen, a precursor or a large ligand, or was on Mo or a compound.", "A random 75 early fragments were searched again, about three times as hard and from another seed. In rev-vdW-DF2 that found a state over 0.1 eV lower (3% of a mean formation energy) in 6 of them, by at most 0.8 eV. The larger ones among them had had about 50 to 65 starts on PET-MAD, where later ones have 112."], "formation_energy_eV": {"reaction": "CH4(g) + NH3(g) → CH3NH* + 1.5 H2(g)", "rev-vdW-DF2": -0.15, "r²SCAN+rVV10": 0.02, "optB88-vdW": -0.25, "RPBE": 0.46, "range": "0.71 eV, 323% of their mean size (0.27 eV without RPBE)", "signs": "differ, but only by RPBE's"}, "in_rev-vdW-DF2": {"bonded": "N to 2 Al", "bonds_to_the_slab_Å": {"N5–Al(s)": [2.05, 2.05]}, "own_bonds_Å": {"C1–H2": 1.1, "C1–H3": 1.1, "C1–H4": 1.1, "C1–N5": 1.48, "N5–H6": 1.03}, "bader_charge_e": -0.9, "bader_charges_e": {"C1": 0.31, "H2": -0.01, "H3": -0.02, "H4": -0.01, "N5": -1.49, "H6": 0.32}, "work_function_eV": {"clean": 3.36, "with_it": 3.17}, "largest_move_of_a_slab_atom_Å": 0.2, "wavenumbers_cm-1": "118 120 183 268 312 394 789 990 1007 1103 1285 1384 1431 1450 2890 2947 2968 3316", "structure_Å": "C1 0.00 0.00 2.79; H2 -0.80 0.42 3.43; H3 0.57 0.85 2.36; H4 0.69 -0.58 3.43; N5 -0.54 -0.81 1.68; H6 -1.07 -1.60 2.08; Al(s) -1.64 -0.02 0.14; Al(s) 0.61 -1.53 0.14"}, "run_times": ["a search for a fragment's poses with the learned potential PET-MAD (90 atoms): 215 s on 16 vCPUs (AMD EPYC).", "relaxations with a learned potential, and not DFT (90 atoms): 9 s on one shared H100.", "rev-vdW-DF2 relaxation of a slab, 3 runs (84 to 90 atoms): 28 to 99 s each on 16 vCPUs (AMD EPYC).", "rev-vdW-DF2 single point on a slab, with a search for lower electronic states, 3 runs (84 to 90 atoms): 19 to 323 s each on 16 vCPUs (AMD EPYC).", "r²SCAN+rVV10 single point on a slab, with a search for lower electronic states, 2 runs (84 to 90 atoms): 89 to 193 s each on 16 vCPUs (AMD EPYC).", "optB88-vdW single point on a slab, with a search for lower electronic states, 2 runs (84 to 90 atoms): 42 to 64 s each on 16 vCPUs (AMD EPYC).", "RPBE single point on a slab, with a search for lower electronic states, 2 runs (84 to 90 atoms): 21 to 38 s each on 16 vCPUs (AMD EPYC).", "rev-vdW-DF2 force constants of an adsorbate by finite differences in the DFT code (90 atoms): 540 s on 16 vCPUs (AMD EPYC)."]}